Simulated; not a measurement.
{"formula": "In3GaO6", "space_group": "R-3", "property": "Seebeck coefficient against doping and temperature", "of": {"carriers": "holes"}, "method": {"name": "Boltzmann equation at a constant relaxation time, on HSE06's bands with spin–orbit coupling, as our own script fitted them to its levels and r²SCAN's", "program": "The DFT code and BoltzTraP2 26.3.1"}, "notes": ["BoltzTraP2 interpolated the bands from 226 k-points that symmetry leaves distinct, and misses further points near the edges by about 3 meV.", "Each mass is that of one parabolic band with as many holes and the same conductivity or Seebeck coefficient.", "The values without an axis are for grains of all orientations side by side.", "While one sign of carrier conducts, the coefficient depends on how the relaxation time changes with energy, and not on its length. The second set of values has scattering in proportion to the density of states, which in doped crystals missed measurements by more, nearly always falling short, and sometimes had the wrong sign.", "Doping only moves the Fermi level in the static crystal's bands, which is crude at 10²¹ per cm³. Phonon drag and polarons are left out, and whether the crystal can be so doped or so heated isn't calculated.", "The remaining notes are on the crystal's structure and ground state.", "The gap of an oxide of Zn, Cd, In or tetravalent Sn in r²SCAN is often half the real one."], "caution": "Some of these results are doubtful; see the notes after them.", "values": {"net_doping_per_cm3": [1e+18, 1e+19, 1e+20, 1e+21], "seebeck_coefficient_microvolt_per_K": {"300 K": [763, 565, 366, 164], "600 K": [814, 616, 417, 218], "900 K": [854, 656, 457, 259]}, "seebeck_coefficient_with_scattering_by_density_of_states_microvolt_per_K": {"300 K": [752, 553, 355, 153], "600 K": [793, 595, 396, 195], "900 K": [829, 631, 432, 233]}, "seebeck_coefficient_by_axis_microvolt_per_K": {"a": {"300 K": [768, 570, 371, 169], "600 K": [817, 619, 420, 221], "900 K": [857, 659, 460, 263]}, "c": {"300 K": [756, 557, 359, 158], "600 K": [809, 610, 412, 214], "900 K": [848, 650, 452, 254]}}, "conductivity_over_relaxation_time_1e18_per_ohm_m_s": {"300 K": [0.0095, 0.095, 0.94, 8.7], "600 K": [0.006, 0.06, 0.6, 5.5], "900 K": [0.0041, 0.041, 0.41, 3.9]}, "conductivity_over_relaxation_time_by_axis_1e18_per_ohm_m_s": {"a": {"300 K": [0.0084, 0.084, 0.83, 7.9], "600 K": [0.0055, 0.055, 0.55, 5.1], "900 K": [0.0038, 0.038, 0.38, 3.6]}, "c": {"300 K": [0.012, 0.12, 1.2, 10], "600 K": [0.0071, 0.071, 0.7, 6.4], "900 K": [0.0047, 0.047, 0.47, 4.4]}}, "fermi_level_below_the_valence_band_top_eV": {"300 K": [-0.18, -0.12, -0.06, 0.01], "600 K": [-0.41, -0.29, -0.17, -0.05], "900 K": [-0.66, -0.48, -0.3, -0.12]}, "conductivity_mass_in_electron_masses": {"300 K": [3.0, 3.0, 3.0, 3.2], "600 K": [4.7, 4.7, 4.7, 5.1], "900 K": [6.8, 6.8, 6.9, 7.3]}, "seebeck_mass_in_electron_masses": {"300 K": [8.1, 8.1, 8.0, 7.0], "600 K": [6.0, 6.0, 5.9, 5.6], "900 K": [5.4, 5.4, 5.4, 5.3]}, "highest_power_factor_over_relaxation_time_1e10_W_per_m_K2_s": {"300 K": 24, "600 K": 26, "900 K": 26}, "doping_at_that_power_factor_per_cm3": {"300 K": 8e+20, "600 K": 1e+21, "900 K": 1e+21}, "seebeck_coefficient_at_that_power_factor_microvolt_per_K": {"300 K": 188, "600 K": 218, "900 K": 259}, "gap_of_these_bands_eV": 2.99}, "structure": {"cell": {"a": 8.94, "c": 10.578}, "sites": [["In", "18f", 0.0426, 0.2667, 0.2067], ["Ga", "3a", 0, 0, 0], ["Ga", "3b", 0, 0, 0.5], ["O", "18f", 0.0241, 0.2036, 0.4026], ["O", "18f", 0.0268, 0.185, 0.883]], "relaxed_in": "r²SCAN", "starting_structure": "a calculated one from the Alexandria database"}, "ground_state": {"method": "r²SCAN", "program": "dft", "energy_above_hull_meV_per_atom": 20, "magnetic_order": "none"}, "notes_on_the_results": {"notes": ["The bands are r²SCAN's, corrected by a fit to HSE06's own levels at 36 k-points. Near the edges the fit misses a point that is left out of it by about 3 meV, on average.", "The bands have a gap of 2.99 eV, against a gap of 2.03 eV in r²SCAN with spin–orbit coupling.", "Within 0.3 eV of their top, the valence bands have maxima at the zone-boundary point k = (0.5, 0.5, 0) (3 valleys), at Γ (one valley, shared by 2 bands, 0.08 eV lower), at the zone-boundary point k = (0.5, 0, 0.5) (3 valleys, 0.10 eV lower), at a point near k = (0, 0, 0.85) (2 valleys, 0.20 eV lower) and further off at other points. Here k is in the reciprocal axes of the conventional cell. Valleys with a barrier of under 15 meV between them count as one.", "The highest power factor is sought among the dopings of 10¹⁷ to 10²¹ per cm³ that give the coefficient the carriers' own sign, and leave the Fermi level within 0.5 eV of the gap. At 600 and 900 K it is still rising at one of those limits."], "on_the_method": {"known_error": "In our only tests with gaps over 1 eV in r²SCAN, on three oxides and TiCoSb, whose gaps reach 2.2 eV, it fell short of all 14 measured coefficients, typically by a third."}}, "run_times": {"this_property": ["r²SCAN+SOC single point with band energies, 7 runs (20 atoms, 54 k-points): from 8 s (bands at 6 k-points) to 35 s (bands at 65 k-points) on 16 vCPUs (AMD EPYC), summing to 2.4 min.", "Gaussian-process model of a hybrid's correction to the bands, 3 runs: 2 to 3 s each on 4 vCPUs (AMD EPYC), summing to 7 s.", "HSE06+SOC single point with band energies, 4 runs (20 atoms, 3×3×3 k-mesh, light settings): from 78 s (bands at 9 k-points) to 2.0 min (bands at 6 k-points) on 32 vCPUs, summing to 6.2 min.", "BoltzTraP2, band interpolation and Boltzmann transport (20 atoms, 14 bands, 226 irreducible k-points): 8 s on 4 vCPUs (AMD EPYC).", "BoltzTraP2, band interpolation and search for valleys (20 atoms, 14 bands, 226 irreducible k-points): 4 s on 4 vCPUs (AMD EPYC).", "Together these used 4.0 vCPU-hours."]}}